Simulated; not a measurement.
{"formula": "K2AgCdBr6", "space_group": "P2_1/c", "property": "orbital make-up of the electronic states", "method": {"name": "r²SCAN+rVV10, with Löwdin's projections of the states", "program": "our DFT code", "known_error": "In our tests on 61 crystals, our DFT code and VASP agreed within 0.05 eV on a centre and 1 point on a share nine times in ten, but another choice of orbitals often changes a share by 10 to 60% of itself, and typically moves a centre by 0.1 eV, or by 0.3 for an early metal's d and 0.7 for a metal's p."}, "notes": ["Our DFT code projects the states on free atoms' orbitals, made orthogonal by Löwdin's method, and our own script averages over energy, so counts and shares are approximate.", "A shell's centre is the mean energy of the middle 80% of its filled states, over all its element's atoms, and its marks are the means around their 10% and 90% points. Its count includes its share of the bonds, so a formally empty shell has one too.", "In our tests against measurement (in arXiv:1505.05245 and arXiv:2007.11150), r²SCAN put the d states of Zn and Cd 1.6 to 3.2 eV too high.", "Energies are from the valence-band top, and states are counted down to −12 eV, or −17 for K 3p, Cd 4d and Br 4p. A shell may have gaps between its marks, so its centre is a mean and needn't be a level. Weight in a distant band can pull a mark far out, and the centre too.", "The shares of the highest filled and the lowest empty state are means over any states that are degenerate with them. Those within 0.3 eV can differ, since a flatter band nearby can outweigh that state.", "The rest of the states lies in shells that aren't named, such as most elements' outer s, or in no orbital, as between the atoms. Most metals' empty p shells aren't projected on, so their neighbours' counts and shares take in part of that weight.", "These states are calculated without spin–orbit coupling, which would split Br 4p.", "The remaining notes are on the crystal's structure and ground state.", "r²SCAN+rVV10 can choose the wrong magnetic order, or give one to a crystal that really has none."], "caution": "The crystal's structure or ground state is in some doubt; see the notes after the results.", "structure": {"cell": {"a": 7.585, "b": 7.634, "c": 12.678, "beta": 125.15}, "sites": [["K", "4e", 0.2784, 0.074, 0.7544], ["Ag", "2a", 0, 0, 0], ["Cd", "2d", 0.5, 0, 0.5], ["Br", "4e", 0.1385, 0.0208, 0.2418], ["Br", "4e", 0.2345, 0.7097, 0.0481], ["Br", "4e", 0.3637, 0.2158, 0.0486]], "relaxed_in": "r²SCAN+rVV10", "starting_structure": "a calculated one from the Alexandria database"}, "values": {"filled_shells": {"K 3p": {"electrons_per_atom": 6.0, "centre_eV": -12.2, "lower_mark_eV": -12.2, "upper_mark_eV": -12.2}, "Ag 4d": {"electrons_per_atom": 9.6, "centre_eV": -3.24, "lower_mark_eV": -4.2, "upper_mark_eV": -1.3}, "Cd 4d": {"electrons_per_atom": 10.0, "centre_eV": -7.62, "lower_mark_eV": -7.7, "upper_mark_eV": -7.6}, "Br 4p": {"electrons_per_atom": 5.6, "centre_eV": -1.65, "lower_mark_eV": -3.6, "upper_mark_eV": -0.6}}, "shares_within_0.3_eV_of_the_valence_band_top_percent": {"Br 4p": 77, "Ag 4d": 20, "Cd 4d": 1, "the rest": 2}, "shares_within_0.3_eV_of_the_conduction_band_bottom_percent": {"Br 4p": 70, "Ag 4d": 26, "Cd 4d": 1, "the rest": 3}, "shares_of_the_highest_filled_state_percent": {"Br 4p": 77, "Ag 4d": 20, "Cd 4d": 2, "the rest": 2}, "shares_of_the_lowest_empty_state_percent": {"Br 4p": 71, "Ag 4d": 25, "Cd 4d": 1, "the rest": 4}}, "ground_state": {"method": "r²SCAN+rVV10", "program": "our DFT code", "energy_above_hull_meV_per_atom": 47, "magnetic_order": "antiferromagnetic"}, "notes_on_the_results": {"notes": ["The highest energy at which K 3p holds most of the states is −12.10 eV, and the next band begins 4.30 eV above that.", "The remaining notes are on the crystal's structure and ground state.", "Started from a learned potential's guess instead, DFT relaxes the crystal into another form, with space group P2_1/c and 29.87 Å³ per atom, which is 7 meV per atom lower, and which the energy above the hull doesn't count.", "In r²SCAN+rVV10, a gap as narrow as this crystal's is often half the real one, or less."]}, "run_times": {"this_property": ["Our DFT code, r²SCAN+rVV10 single point with density of states (40 atoms, 36 k-points, 200-point k-mesh for the density of states, spin-polarised): 11 min on 16 vCPUs (Intel Xeon)."]}}